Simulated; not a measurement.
{"formula": "Na2YPaTe4", "space_group": "P2/m", "property": "band gap", "method": {"name": "HSE06, without phonons or spin–orbit coupling", "program": "dft", "known_error": "In our tests HSE06 left no gap in two magnets that are measured to have one of about 1 eV or more."}, "notes": ["The calculation keeps the crystal's symmetry, so it could miss a gap that needs orbitals or charges to order, or atoms to pair.", "The remaining notes are on the crystal's structure and ground state.", "Few compounds of Pa have been made, so a missing competing phase is likelier than usual.", "A partly filled 5f shell has several states in r²SCAN, and a calculation can end in one that is up to 0.1 eV per atom above the lowest, with another gap and another ranking of the magnetic orders. In our tests, r²SCAN's volumes for metals with moments on uranium, plutonium or americium ran from 6% too small to 15% too large.", "The ground state's moments on protactinium are the spins alone, without the orbital moments that spin–orbit coupling brings. The real moments on protactinium, and their order, may be quite different, and in many such metals they vanish.", "DFT can miss strong correlation in the 5f bands of protactinium, so the real states at the Fermi level may be quite different.", "r²SCAN+rVV10 can give a metal moments that are too large, or that the real one lacks, and can choose the wrong order."], "caution": "Some of these results are doubtful; see the notes after them.", "structure": {"cell": {"a": 7.674, "b": 4.342, "c": 7.917, "beta": 108.14}, "sites": [["Na", "1a", 0, 0, 0], ["Na", "1e", 0.5, 0.5, 0], ["Y", "1f", 0, 0.5, 0.5], ["Pa", "1g", 0.5, 0, 0.5], ["Te", "2m", 0.2425, 0, 0.7384], ["Te", "2n", 0.2475, 0.5, 0.2572]], "relaxed_in": "r²SCAN+rVV10", "starting_structure": "a calculated one from the Alexandria database"}, "values": {"band_gap_eV": 0.0}, "ground_state": {"method": "r²SCAN+rVV10", "program": "dft", "energy_above_hull_meV_per_atom": 23, "band_gap_eV": 0.0, "band_gap_with_spin_orbit_eV": 0.0, "magnetic_order": "antiferromagnetic"}, "notes_on_the_results": {"notes": ["HSE06's state is the lower of two that were found with the d or f orbitals filled differently, by 7 meV per atom.", "The remaining notes are on the crystal's structure and ground state.", "Spin–orbit coupling takes the ground state's density of states at the Fermi level from 0.25 to 0.32 per eV per atom."]}, "run_times": {"this_property": ["HSE06 single point with band energies, 2 runs (16 atoms, 32 k-points, bands at 9 k-points, spin-polarised): 16 to 37 min each on 32 vCPUs.", "PBEsol+U single point, 2 runs (16 atoms, 6 k-points, spin-polarised): 36 to 73 s each on 4 vCPUs (Intel Xeon).", "PBEsol+U search for the lowest filling of the orbitals (16 atoms, 6 k-points, spin-polarised, light settings): 2.6 min on 4 vCPUs (AMD EPYC).", "Together these used 29 vCPU-hours."]}}